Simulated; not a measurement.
{"formula": "PbCu2SiS4", "space_group": "P3_221", "property": "relaxed structure and formation energy", "method": {"name": "r²SCAN", "program": "dft", "known_error": "On compounds other than oxides and halides in our tests, it missed measured formation enthalpies by 0.06 eV per atom and volumes by 1.6% on average. Its competing phases and elements may have used one too. Put on one zero, their energies agreed within 0.13 meV per atom in nine of ten, but about one magnetic run in fifty ended in another state."}, "notes": ["A learned potential took the relaxation's first steps, and DFT finished it. No distortion of lower symmetry was looked for, except any that an order of spins or orbitals brings, so the crystal may be unstable against one.", "The values with spin–orbit coupling rest on a further run, with no atom moved. All the others leave it out. In our tests on four compounds of Pb, formation energies lay 0.12 eV per atom below measured enthalpies on average without the coupling, and 0.03 below with it.", "The hull is built from a list of measured and predicted phases of these elements, in the same method. Most of those were relaxed by a learned potential and then loosely by DFT, which in a few left the potential's cell as it was.", "In our tests the cohesive energies of 22 transition metals missed by 0.4 eV per atom on average, and a compound carries its elements' errors in proportion.", "Without spin–orbit coupling, which lowers free atoms of Tl, Pb, Bi and Po, the cohesive energy is too high.", "A label such as S1 counts that element's sites, in the structure's order.", "The formation energy is relative to fcc Pb, fcc Cu, diamond Si and orthorhombic S₈.", "Our list of phases has no other structure of this formula, so none was compared.", "r²SCAN puts Cu's and Ag's filled d levels too high, so such a compound's gap is typically 0.6 to 1.1 eV too narrow, and can close.", "With spin–orbit coupling a gap in r²SCAN is usually too narrow, so it needn't be nearer the real one than the gap without."], "structure": {"cell": {"a": 6.056, "c": 15.127}, "sites": [["Pb", "3a", 0.4683, 0, "2/3"], ["Cu", "6c", 0.0873, 0.4298, 0.5776], ["Si", "3b", 0.2787, 0, "1/6"], ["S", "6c", 0.028, 0.5082, 0.9445], ["S", "6c", 0.0959, 0.7698, 0.5019]], "relaxed_in": "r²SCAN", "before_relaxation": {"source": "a calculated one from the Materials Project", "space_group": "P3_221", "cell": {"a": 6.08, "c": 15.201}, "sites": [["Pb", "3a", 0.4707, 0, "2/3"], ["Cu", "6c", 0.0911, 0.4274, 0.5763], ["Si", "3b", 0.2779, 0, "1/6"], ["S", "6c", 0.0265, 0.5051, 0.945], ["S", "6c", 0.0967, 0.7696, 0.5022]]}}, "values": {"formation_energy_eV_per_atom": -0.581, "energy_above_hull_meV_per_atom": 17, "cohesive_energy_eV_per_atom": 3.97, "band_gap_eV": 1.56, "gap_is_direct": false, "least_direct_gap_eV": 1.78, "density_g_per_cm3": 5.09, "volume_Å3_per_atom": 20.02, "magnetic_order": "none", "formation_energy_with_spin_orbit_eV_per_atom": -0.546, "band_gap_with_spin_orbit_eV": 0.76, "least_direct_gap_with_spin_orbit_eV": 0.93, "dimensions_of_bonding": 3, "is_polar": false, "nearest_neighbours_Å": {"Si–S": 2.13, "Cu–S": 2.28, "Pb–S": 3.02}, "neighbours": {"Pb": "8 S at 3.02 to 3.19 Å", "Cu": "4 S at 2.28 to 2.36 Å [CuS₄, with angles of 97 to 130°]", "Si": "4 S (2 at 2.13 and 2 at 2.14 Å) [SiS₄ tetrahedron, angles 105 to 114°]", "S1": "1 Si at 2.13 Å, 2 Cu at 2.28 and 2.36 Å and 2 Pb at 3.10 and 3.19 Å", "S2": "1 Si at 2.14 Å, 2 Cu at 2.31 and 2.33 Å and 2 Pb at 3.02 and 3.18 Å"}, "shortest_distances_of_other_pairs_Å": {"Pb–Cu": 3.33, "Cu–Si": 3.53, "Pb–Si": 3.76}, "lowest_mixture_of_other_formulas": [{"formula": "Cu3SiS4", "space_group": "I-42m", "share_of_atoms": 0.5, "formation_energy_eV_per_atom": -0.536, "structure_is_from": "Alexandria"}, {"formula": "Pb2SiS4", "space_group": "P2_1/c", "share_of_atoms": 0.438, "formation_energy_eV_per_atom": -0.755, "structure_is_by_analogy": true}, {"formula": "Cu", "share_of_atoms": 0.062}], "energy_above_that_mixture_meV_per_atom": 17}, "measured": ["Measured on Cu2PbSiS4 (α, trigonal): band gap 1.69 eV.", "Measured on Cu2PbSiS4 (α, trigonal): density 5.0664 g/cm³ (calculated from X-ray cell)."], "notes_on_the_results": {"notes": ["Through its 8 S, Pb shares faces with 2 Cu, edges with 4 Cu and 2 Si, and corners with 8 Pb, 2 Cu and 4 Si. Through its 4 S, Cu shares a face with 1 Pb, edges with 2 Pb, and corners with 1 Pb, 4 Cu (Cu–S–Cu 125 to 128°) and 4 Si. Through its 4 S, Si shares edges with 2 Pb, and corners with 4 Pb and 8 Cu.", "The relaxed crystal is itself among the listed phases, one from the Materials Project, and the Materials Project or the COD lists a sample in its space group.", "No moments survive from a start with parallel spins.", "The band gap is indirect, from A to a point near k = (0.4, 0, 0.48). The least direct gap lies at a point near k = (0.31, 0.3, 0.46). Here k is in the reciprocal axes of the conventional cell."]}, "run_times": {"relaxation_and_ground_state": ["The learned potential PET-MAD, first guess at the structure, which DFT may not use (24 atoms): 10 s on 4 vCPUs (Intel Xeon).", "r²SCAN single point, 2 runs (24 atoms, 36 k-points): 17 s and 38 s (spin-polarised) on 4 vCPUs (AMD EPYC).", "r²SCAN relaxation, 2 runs (24 atoms): 13 s (72 k-points, 2 steps) and 19 s (36 k-points, 7 steps) on 16 vCPUs (AMD EPYC).", "r²SCAN single point with band energies, 4 runs (24 atoms, 36 k-points): from 15 s (bands at 19 k-points) to 44 s (bands at 80 k-points) on 16 vCPUs (AMD EPYC), summing to 1.8 min.", "r²SCAN+SOC single point with band energies, 2 runs (24 atoms, 36 k-points): 39 s (bands at 10 k-points) and 55 s (with a search for the band edges over many further k-points) on 16 vCPUs (AMD EPYC).", "Together these used 66 vCPU-minutes."]}}